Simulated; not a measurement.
{"film": "amorphous Ga–Zn oxide (Ga:Zn = 5:1)", "defect": "an added O₂ molecule", "series": "O₂ molecules in amorphous Ga–Zn oxide (Ga:Zn = 5:1), from site to site", "method": "Plane-wave PAW DFT in our DFT code, at the one k-point (¼, ¼, ¼) and at the film's own fixed lattice. r²SCAN found the structures, with the middle of a smooth cutoff at 330 eV in the searches and then at 540 eV. HSE06, DD-PBE0 and HISS are single points at those structures, at 510 eV. DD-PBE0 has 1/ε∞ = 0.309 of exact exchange, by the film's calculated ε∞, and HISS is a double range-separated hybrid. An even number of electrons was relaxed without spin, and then tested for a lower magnetic state in r²SCAN, but not in the hybrids. \"HSE06, relaxed\" is no single point, but has each structure converged again in HSE06. At each charge DFT relaxed starting structures about the site. Where a first round of those gave a form of the wanted sort, with an even number of electrons, a learned potential proposed more. The lowest form of that sort was taken, which needn't be the lowest in the cell. Where hops were searched, it then settled, step by step, into any lower minimum that it reaches with its charge kept, either over less than 0.2 eV or, if that minimum is no hop away, by a way no higher than its lowest hop. The film wasn't annealed about it. The two added O stay bonded: as a molecule at 0, a superoxide at −1 and a peroxide at −2. Unlike other even forms, the molecule was relaxed with spin, as a triplet, and has to keep at least 1.4 of its spin of 2 on its own atoms. Two separate added O may lie lower, and so may the charge −4, as two oxide ions. The first starts lay within about 3.5 Å of the chosen O, and were followed wherever they relaxed to. No dispersion correction was added, which would lower a molecule's energy in the film. Its turning and rattling are treated as harmonic vibrations, which is crude in a wide void. A formation energy has the Fermi level at the same method's conduction edge, counts O from ½O₂ at rest, and has Kumagai and Oba's correction for a charge's images. A level (q/q′) is the Fermi level at which those charges' lowest forms tie. Unless they say otherwise, levels are counted from the same method's conduction edge in the perfect cell, with its atoms at rest, so a positive one is in the band. The valence edge is that cell's highest filled level, and a level under it means that the holes would rather be in the band. Two charges' forms may lie at different places, and what is calculated from both then includes the energy of that move. The edges are from a 2×2×2 mesh through Γ. Electrons that spread over more than a quarter of the atoms are the band's, and give no value. Atoms' charges and spins, lengths and harmonic wavenumbers are r²SCAN's, the last with all but the defect's own atoms held. A free energy adds the ideal gases, those atoms' modes and an O₂'s spin states, less the chosen O's three modes for each O of the film that those atoms include or replace, and no other change in the film's vibrations or edges. To see whether the glass itself had relaxed, each of r²SCAN's forms was undone and relaxed, which can miss a gain. A form one hop away wasn't, and may include one. It's the end of a hop that was recorded, and others may end lower. In, Ga and Zn count as bonded to O, F or N within 2.65, 2.35 and 2.5 Å, and to Cl within 0.35 more. Two anions are bonded within 2.1 Å, or 2.3 with Cl. A metal's count of O leaves out an added O₂. Its bond to O is broken or made if it passes that length by 0.15 Å on both sides. Coordinates are in Å from the middle of the defect's anions, or from the O that has most of a lone hole, as are a form's distances to the chosen site and to other forms. The film's change leaves out any atom that is added or taken out, with its bonds.", "film's_making": "The film is modelled by 8 cubic, periodic and stoichiometric cells of 174 atoms, with no surface and no hydrogen of their own. A learned potential cooled each from a melt, at 10 K/ps from 1,900 to 700 K, at no pressure. r²SCAN relaxed the cells to zero pressure, though a cube keeps a shear stress of about 1 GPa, and aged them: it put a vacancy (neutral, and +2) or a proton at each O, or a hydride beside each metal atom, relaxed, undid that and relaxed again, and kept any form that was over 0.04 eV lower with no O–O or metal–metal bond. A wider search can still find lower ones. A sputtered or ALD film isn't made so, and its structure may differ.", "known_errors": "At 30 sites of ten such defects in three compositions, r²SCAN's search was repeated with up to twice the starts and other random shakes. Of their 55 forms, 51 kept their energy within 0.05 eV. The other four differed by 0.3 to 0.5 eV (20 to 35% of r²SCAN's mean gap), two each way, so a search can miss a lower form. In cells four times as large, relaxed again in r²SCAN at the lower cutoff and with no new search, 55 formation energies moved by 0.13 eV, and 39 levels by 0.12 (root mean squares; both about 9% of that gap). Those of charged added O, of two holes and of two trapped electrons moved by up to 0.5. At the same structures, 16 r²SCAN levels differed in VASP by 0.04 eV, and 47 formation energies by 0.08 (root mean squares; 3 and 6% of that gap). From each method's conduction edge, 27 two-electron levels of added O, and of N, F or Cl in an O's place, lay on average 0.60 eV higher in r²SCAN than in the RPA with G₀W₀'s edge, and 0.42 higher in HSE06 (20 and 14% of G₀W₀'s gap). DD-PBE0's and HISS's differed from the RPA's by 2 and 4% of it (root mean squares).", "lab_check": "No energy or level of this defect in an amorphous film was compared with a measurement, so those and their trends with composition are unchecked. We found no sound measured energy of a peroxide of In, Ga or Zn. In crystals, the enthalpies of making Li₂O₂, SrO₂ and BaO₂ from their metals' oxides and O₂ were compared with measured ones, at 298 K and with r²SCAN's harmonic modes. HSE06's were too high by 0.29 eV for each added O (a root mean square; 49% of their size), which misses our bar of 0.2 eV, DD-PBE0's by 49%, HISS's by 41% and r²SCAN's by 27%. HSE06's changes between metals were off by 17% of the measured changes, within our bar of 50%. HSE06's gap of amorphous InGaZnO₄ is 21% under measured ones, and DD-PBE0's and HISS's are 8 to 9% over.", "cell": {"atoms": "Ga60 Zn12 O102", "side_Å": 12.83, "film's_density_g/cm³": 5.2}, "site": "cell 3, site 112, an O that was chosen beside its cell's widest void", "cell's_gap_eV": {"r²SCAN": 2.12, "HSE06": 3.35, "DD-PBE0": 4.66, "HISS": 4.3, "HSE06, relaxed": 3.4}, "calculated_static_permittivity_in_the_correction": 11.0, "charges": [{"charge": "0", "starting_structures": "28, of which 1 shared their charge with a band, or had another spin on the molecule", "it_is": "a triplet O₂ molecule", "bonds": ["O–O at 1.209 Å"], "its_anions": [{"atom": "O", "its_metals_(and_how_many_O_each_has)": "none", "Bader_charge_e": -0.06, "spin": 0.92}, {"atom": "O", "its_metals_(and_how_many_O_each_has)": "none", "Bader_charge_e": -0.04, "spin": 0.94}], "from_the_chosen_site_Å": 2.94, "film's_change": {"furthest_move": "Ga by 0.37 Å", "bonds_broken": "2 Ga–O"}, "its_own_atoms'_wavenumbers_cm⁻¹": [1565, 226, 177, 144, 117, 113], "formation_energy_eV": {"r²SCAN": 0.55, "HSE06": 0.95, "DD-PBE0": 0.9, "HISS": 0.83, "HSE06, relaxed": 0.95}, "to_add_for_a_free_energy_eV": {"against": "0.2 bar of O₂", "100 °C": 0.63, "250 °C": 0.86}}, {"charge": "−1", "starting_structures": "14", "it_is": "a superoxide ion", "bonds": ["O–O at 1.316 Å"], "its_anions": [{"atom": "O", "its_metals_(and_how_many_O_each_has)": "Ga at 2.20 Å (4 O)", "Bader_charge_e": -0.37, "spin": 0.51}, {"atom": "O", "its_metals_(and_how_many_O_each_has)": "Ga at 2.02 Å (4 O)", "Bader_charge_e": -0.4, "spin": 0.43}], "from_the_chosen_site_Å": 2.59, "film's_change": {"furthest_move": "O by 1.67 Å", "move_over_0.5_Å": "3 O and 1 Zn", "bonds_broken": "2 Ga–O and 1 Zn–O", "bonds_made": "1 Zn–O"}, "its_own_atoms'_wavenumbers_cm⁻¹": [1210, 457, 336, 226, 194, 129], "highest_filled_Kohn–Sham_level,_where_it's_over_the_valence_edge_and_lies_at_the_defect,_from_the_conduction_edge_eV": {"r²SCAN": -1.33, "HSE06": -2.6, "DD-PBE0": -3.95, "HISS": -3.7, "HSE06, relaxed": -2.51}, "formation_energy_eV": {"r²SCAN": -0.43, "HSE06": -0.34, "DD-PBE0": -0.91, "HISS": -0.87, "HSE06, relaxed": -0.36}, "of_which_the_images'_correction_in_r²SCAN_eV": 0.1, "to_add_for_a_free_energy_eV": {"against": "0.2 bar of O₂", "100 °C": 0.71}}, {"charge": "−2", "starting_structures": "40", "it_is": "a peroxide ion", "bonds": ["O–O at 1.480 Å"], "its_anions": [{"atom": "O", "its_metals_(and_how_many_O_each_has)": "Ga at 2.00 Å (4 O), Zn at 2.30 Å (4 O)", "Bader_charge_e": -0.69}, {"atom": "O", "its_metals_(and_how_many_O_each_has)": "Ga at 2.01 Å (4 O), Ga at 2.07 Å (4 O)", "Bader_charge_e": -0.75}], "from_the_chosen_site_Å": 2.04, "film's_change": {"furthest_move": "O by 1.64 Å", "move_over_0.5_Å": "3 O", "bonds_broken": "2 Ga–O", "bonds_made": "1 Ga–O and 1 Zn–O"}, "atoms_within_3.5_Å_xyz": "O -0.46 0.52 -0.26; O 0.46 -0.52 0.26; Ga -1.01 1.20 1.54; Ga 2.00 0.19 1.33; O -1.80 -0.57 1.64; Ga -0.20 -1.74 1.80; O 0.71 1.58 1.93; Zn -1.24 -0.21 -2.29; O -1.32 -2.00 -1.60; O 1.53 -1.28 2.39; Ga 0.08 -3.03 -1.06; O 0.25 0.79 -3.14; O 3.24 -0.30 -0.07; O -2.01 1.55 -2.14; O -0.15 -3.30 0.81", "its_own_atoms'_wavenumbers_cm⁻¹": [871, 463, 446, 359, 298, 271], "highest_filled_Kohn–Sham_level,_where_it's_over_the_valence_edge_and_lies_at_the_defect,_from_the_conduction_edge_eV": {"r²SCAN": -1.18, "HSE06": -2.4, "DD-PBE0": -3.73, "HISS": -3.44, "HSE06, relaxed": -2.3}, "formation_energy_eV": {"r²SCAN": -1.05, "HSE06": -1.19, "DD-PBE0": -2.3, "HISS": -2.12, "HSE06, relaxed": -1.23}, "of_which_the_images'_correction_in_r²SCAN_eV": 0.47, "to_add_for_a_free_energy_eV": {"against": "0.2 bar of O₂", "100 °C": 0.78}}], "between_the_charges'_forms_in_r²SCAN_Å": {"0 and −1": 0.4, "0 and −2": 0.9, "−1 and −2": 0.7}, "levels_from_the_conduction_edge_eV": {"(0/−2)": {"r²SCAN": -0.8, "HSE06": -1.07, "DD-PBE0": -1.6, "HISS": -1.48, "HSE06, relaxed": -1.09}, "(0/−1)": {"r²SCAN": -0.98, "HSE06": -1.29, "DD-PBE0": -1.81, "HISS": -1.69, "HSE06, relaxed": -1.31}, "(−1/−2)": {"r²SCAN": -0.63, "HSE06": -0.85, "DD-PBE0": -1.39, "HISS": -1.26, "HSE06, relaxed": -0.87}}, "correlation_energy_U,_the_second_electron's_level_less_the_first's_eV": {"r²SCAN": 0.35, "HSE06": 0.44, "DD-PBE0": 0.42, "HISS": 0.44, "HSE06, relaxed": 0.43}, "stablest_of_these_charges_at_the_conduction_edge,_before_any_hop": {"r²SCAN": "−2", "HSE06": "−2", "DD-PBE0": "−2", "HISS": "−2", "HSE06, relaxed": "−2"}, "those_methods_agree_on_it": true, "note_on_the_runs": "A run of rough relaxations has up to four, with the time of all and the steps of the longest.", "run_times": ["rough r²SCAN relaxations of a search, in our DFT code, 7 runs (176 atoms): 674 to 1,770 s each on 8 vCPUs (AMD EPYC, Intel Xeon).", "rough r²SCAN relaxations of a search, in our DFT code, 29 runs (174 to 176 atoms): 55 to 2,952 s each on 4 vCPUs (AMD EPYC, Intel Xeon).", "relaxations with a learned potential, and not DFT, 2 runs (176 atoms): 7 to 8 s each on one shared H100.", "r²SCAN relaxation and single point, in our DFT code (176 atoms): 2,158 s on 16 vCPUs (Intel Xeon).", "single points in HSE06, DD-PBE0, HISS, with the search for lower states, in our DFT code, 4 runs (174 to 176 atoms): 53 to 154 s each on one H100.", "HSE06 relaxation and single point, in our DFT code, 4 runs (174 to 176 atoms): 24 to 67 s each on one H100.", "r²SCAN force constants by finite differences, in our DFT code, 4 runs (174 to 176 atoms): 237 to 1,526 s each on 8 vCPUs (AMD EPYC, Intel Xeon).", "r²SCAN relaxation and single point, in our DFT code, 5 runs (174 to 176 atoms): 228 to 1,085 s each on 8 vCPUs (AMD EPYC, Intel Xeon).", "the molecule O₂ in each method, in our DFT code (2 atoms): 44 s on one H200.", "single points in r²SCAN, HSE06, DD-PBE0, HISS, with the search for lower states, in our DFT code (174 atoms): 124 s on one H100.", "single points in HSE06, with the search for lower states, in our DFT code (174 atoms): 39 s on one H100."]}